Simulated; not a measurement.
{"formula": "U2H2Br3Cl", "space_group": "P3m1", "property": "a calculation that gave no result", "of": {"calculation": "an absorption spectrum", "settings": {"gap": "HSE06", "wavelength": 589, "thickness": 500}}, "method": {"name": "an absorption spectrum, for the crystal as relaxed in r²SCAN+rVV10", "program": "dft"}, "notes": ["The remaining notes are on the crystal's structure and ground state.", "A partly filled 5f shell has several states in r²SCAN, and a calculation can end in one that is up to 0.1 eV per atom above the lowest, with another gap and another ranking of the magnetic orders.", "The ground state's moments on uranium are the spins alone, without the orbital moments that spin–orbit coupling brings. The real moments on uranium, and their order, may be quite different, or they may vanish.", "With moments on an open 5f shell, the gap in r²SCAN+rVV10 was typically one to two thirds of HSE06's in our tests, both without spin–orbit coupling, which may narrow them.", "With spin–orbit coupling a gap in r²SCAN+rVV10 is usually too narrow, so it needn't be nearer the real one than the gap without.", "r²SCAN+rVV10 can choose the wrong magnetic order, or give one to a crystal that really has none."], "caution": "The crystal's structure or ground state is in some doubt; see the notes after the results.", "structure": {"cell": {"a": 3.958, "c": 13.748}, "sites": [["U", "1a", 0, 0, 0], ["U", "1a", 0, 0, 0.4882], ["H", "1b", "1/3", "2/3", 0.4897], ["H", "1c", "2/3", "1/3", 1.0001], ["Br", "1b", "1/3", "2/3", 0.1432], ["Br", "1b", "1/3", "2/3", 0.8569], ["Br", "1c", "2/3", "1/3", 0.6317], ["Cl", "1c", "2/3", "1/3", 0.3599]], "relaxed_in": "r²SCAN+rVV10", "starting_structure": "a calculated one from the Open Quantum Materials Database"}, "ground_state": {"method": "r²SCAN+rVV10", "program": "dft", "energy_above_hull_meV_per_atom": 4, "magnetic_order": "ferrimagnetic", "kind_of_order_is_decided_in_this_method": false}, "notes_on_the_results": {"notes": ["The electrons settled in another state when the spectrum was calculated.", "The remaining notes are on the crystal's structure and ground state.", "The magnetic order is undecided, since the order that was lowest in rougher runs has no final run on this structure. Its opposed U moments are equal, as in an antiferromagnet, and it counts as ferrimagnetic only because the cell that was calculated lacks the symmetry that relates their sites in the structure that is given.", "The pattern of the opposed spins is in doubt, since the order that was lowest in rougher runs seems to lack a change of structure by which the ground state gained. In rougher runs, whose k-points may differ, another magnetic order lies only 0.7 meV per U below the one that is given, and has a gap in r²SCAN+rVV10 that is about 0.4 eV narrower.", "In its magnetic order, a distortion shifts atoms by up to 0.03 Å, which is averaged out in the structure that is given."]}, "run_times": {"this_calculation": ["r²SCAN+rVV10 single point with independent-particle optics, with its SCF unconverged, 4 runs (32 atoms, 72 k-points, spin-polarised): from 17 min (1 k-point for the optics, 143 empty bands) to 59 min (234 empty bands) on 16 vCPUs (Intel Xeon), summing to 2.3 h.", "r²SCAN+rVV10 single point with independent-particle optics (32 atoms, 72 k-points, 1 k-point for the optics, 143 empty bands, spin-polarised): 1.8 h on 32 vCPUs (Intel Xeon).", "Together these used 96 vCPU-hours."]}}